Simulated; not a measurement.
{"material": "amorphous Si₁₀Se₉₀", "nominal_atomic_percent": {"Se": 90.0, "Si": 10.0}, "how_its_cells_were_made": "A learned potential (a NEP) cooled 6 melts of about 100 atoms (starting temperature 1200 K) at 0.7 K/ps, under 0.3 GPa, and another, PET-MAD, annealed them. VASP, in r²SCAN+rVV10 without spin, then relaxed each glass's atoms and volume at 0 K. The melts were cooled under a load, which was chosen to bring six trial glasses near their measured densities. So fast a quench leaves more disorder than a real glass has, and the composition may really crystallise or unmix.", "cell": "Number 3 of 6. One cell's values scatter about the glass's.", "atoms_in_the_cell": {"Se": 90, "Si": 10}, "structure": {"method": "A learned potential's quench, last relaxed in r²SCAN+rVV10 by our DFT code.", "cubic_cell_side_angstrom": 14.606, "positions_angstrom": {"Se": [[3.94, 6.27, 12.63], [8.49, 7.85, 4.46], [5.45, 7.35, 14.11], [1.71, 6.01, 1.7], [6.01, 11.08, 0.68], [2.47, 8.81, 9.43], [10.11, 0.8, 12.57], [10.57, 0.24, 0.22], [5.48, 2.95, 6.6], [9.51, 9.15, 10.13], [3.93, 13.18, 6.58], [7.88, 2.47, 2.97], [5.39, 12.84, 10.13], [6.37, 1.59, 12.35], [12.37, 3.35, 10.93], [14.29, 2.83, 6.26], [1.56, 1.62, 5.52], [10.84, 11.33, 13.06], [1.12, 10.42, 5.62], [6.71, 2.92, 10.43], [12.39, 8.18, 12.62], [0.51, 5.78, 10.94], [7.21, 12.17, 4.23], [12.75, 9.92, 1.29], [3.8, 10.28, 12.32], [5.36, 6.26, 5.58], [13.1, 2.79, 0.92], [1.49, 7.58, 3.4], [7.73, 2.63, 6.68], [1.58, 1.71, 12.85], [10.84, 2.3, 1.32], [8.01, 14.53, 12.08], [6.25, 8.34, 10.55], [3.04, 2.8, 11.28], [7.42, 11.82, 9.66], [3.45, 13.63, 13.77], [13.64, 13.3, 11.17], [5.54, 3.95, 0.54], [7.4, 5.04, 11.29], [14.39, 13.75, 0.52], [9.62, 8.17, 0.52], [1.93, 3.09, 0.06], [10.56, 13.45, 3.43], [2.4, 12.65, 8.18], [13.64, 4.76, 12.37], [0.28, 7.07, 0.13], [4.77, 2.88, 4.24], [2.7, 3.65, 4.9], [11.11, 3.86, 5.86], [6.54, 8.99, 3.61], [5.2, 7.08, 3.36], [13.99, 2.03, 9.91], [11.57, 10.27, 9.53], [14.43, 11.17, 11.8], [13.71, 13.38, 4.3], [11.28, 6.49, 0.92], [5.3, 0.44, 9.07], [2.4, 14.36, 2.75], [8.45, 13.26, 2.48], [7.37, 10.9, 7.46], [14.13, 2.17, 2.95], [3.94, 11.44, 4.84], [5.06, 12.69, 3.25], [0.52, 14.16, 7.86], [9.82, 0.38, 8.46], [14.44, 11.14, 3.86], [13.77, 7.22, 3.76], [9.92, 5.68, 8.85], [9.28, 11.92, 6.44], [3.12, 1.21, 9.57], [7.96, 0.25, 7.17], [13.37, 13.0, 8.85], [3.85, 2.43, 1.25], [4.29, 5.34, 9.17], [4.92, 8.25, 6.8], [11.58, 0.13, 6.74], [10.2, 9.33, 3.9], [2.32, 10.91, 1.12], [7.34, 10.45, 13.39], [0.34, 3.58, 8.39], [13.65, 7.27, 9.71], [9.05, 7.8, 8.3], [14.03, 9.63, 7.18], [7.37, 2.54, 0.64], [10.8, 10.2, 6.01], [8.31, 4.74, 3.49], [10.72, 0.87, 4.74], [11.77, 5.47, 7.43], [1.59, 6.45, 6.98], [10.64, 4.9, 3.79]], "Si": [[3.41, 7.2, 8.13], [0.14, 14.59, 2.63], [11.3, 9.41, 14.2], [12.35, 10.26, 11.68], [5.47, 6.21, 10.93], [0.63, 8.06, 8.29], [13.17, 7.69, 1.59], [3.98, 11.46, 14.25], [1.98, 13.16, 0.85], [5.69, 9.08, 12.64]]}}, "density": {"method": "The volume that VASP's r²SCAN+rVV10 gave after the learned potential's quench.", "known_error": "It was about 4% under the measured density in 32 chalcogenide glasses and films.", "g_per_cm3": 3.94}, "thermal_conductivity": {"method": "Calculated by the harmonic theory of Allen and Feldman, in r²SCAN+rVV10 without spin, by our plane-wave PAW DFT code. That relaxed the cell's atoms again at its volume, to 0.003 eV/Å, and found its force constants by perturbation theory, at 300 eV and Γ. They were interpolated to 4×4×4 wavevectors, with the long-ranged forces of the Born charges. A mode's diffusivity sums its couplings to the others by the heat flux, and we gave that sum's delta function a Gaussian's standard deviation of 0.37 meV, which is four spacings of the lower half of the modes. The modes have Bose–Einstein statistics, and the structure is frozen at every temperature. Anharmonicity, the long free paths of sound waves, any electrons' heat and a film's interfaces are left out.", "known_error": "It usually reads low, and it failed its check on changes. For about 35 chalcogenide glasses and films at room temperature, it gave a median of about 0.75 of the measured value, and 0.6 to 1.15 for eight in ten. Most bulk selenides read about 0.7, as did Ge₂Sb₂Te₅, the best-measured film, while one laboratory's films and two Te-rich glasses mostly read high. It followed the changes among bulk Ge–Ga–Se glasses, but among like tellurides it did worse than assuming none. Other temperatures are unchecked, and many such glasses soften or crystallise below 600 K.", "at_300_k_w_per_m_k": 0.128, "along_x_y_and_z_at_300_k_w_per_m_k": [0.129, 0.119, 0.137], "by_temperature_w_per_m_k": {"100 K": 0.118, "150 K": 0.124, "200 K": 0.126, "250 K": 0.127, "300 K": 0.128, "400 K": 0.129, "500 K": 0.129, "600 K": 0.13}}, "dielectric_response": {"method": "Perturbation theory in r²SCAN+rVV10 by our DFT code, on one shifted k-point, with the ions' part from the harmonic modes at Γ. One soft mode can dominate that part in a cell.", "known_error": "These weren't checked against measurements, and defect levels in a quenched cell's gap can inflate them. In 99 chalcogenide cells the electronic constant was a median 6% above that of a method in VASP, and the static one 9%.", "electronic_dielectric_constant": 6.47, "static_dielectric_constant": 7.96, "mean_born_charges_e": {"Se": -0.26, "Si": 2.31}}, "run_times": ["r²SCAN+rVV10 relaxation, perturbation theory with a field and Allen–Feldman sums in our DFT code (100 atoms): 1,196 s on 16 vCPUs (AMD EPYC)."]}